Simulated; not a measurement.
{"formula": "Mg5Pt6Sn", "space_group": "Cmmm", "property": "electric field gradients and quadrupole couplings", "method": {"name": "r²SCAN", "program": "dft", "known_error": "These runs use's own PAW data, which differ from the ground state's."}, "notes": ["The gradients are for atoms at rest. Vzz is the tensor's principal value of largest size. A coupling is the size of eQVzz/h, for the isotope's tabulated quadrupole moment Q (Stone, IAEA, INDC(NDS)-0833, 2021). A site's number counts its element's sites in the structure's order.", "Spin–orbit coupling is left out, which can move the gradients at and beside Pt and Sn. In our tests it moved some heavy elements' by next to nothing, and Bi's in Bi₂Se₃ by over half."], "caution": "Some of these results are doubtful; see the notes after them.", "values": {"sites": {"Mg1": {"Vzz_1e21_V_per_m2": 0.3, "asymmetry": 0.1, "isotope": "25Mg", "quadrupole_coupling_size_MHz": 1.44, "highest_NQR_line_MHz": 0.432}, "Mg2": {"Vzz_1e21_V_per_m2": -0.61, "asymmetry": 0.33, "isotope": "25Mg", "quadrupole_coupling_size_MHz": 2.94, "highest_NQR_line_MHz": 0.863}, "Mg3": {"Vzz_1e21_V_per_m2": -0.89, "asymmetry": 0.13, "isotope": "25Mg", "quadrupole_coupling_size_MHz": 4.28, "highest_NQR_line_MHz": 1.28}, "Pt1": {"Vzz_1e21_V_per_m2": 15.0, "asymmetry": 0.26, "Vzz_axis": "along c"}, "Pt2": {"Vzz_1e21_V_per_m2": 16.0, "asymmetry": 0.17, "Vzz_axis": "along c"}, "Sn": {"Vzz_1e21_V_per_m2": null}}}, "structure": {"cell": {"a": 4.186, "b": 12.546, "c": 7.25}, "sites": [["Mg", "2a", 0, 0, 0], ["Mg", "4i", 0, 0.3332, 0], ["Mg", "4j", 0, 0.3303, 0.5], ["Pt", "4l", 0, 0.5, 0.2483], ["Pt", "8n", 0, 0.1675, 0.2491], ["Sn", "2d", 0, 0, 0.5]], "relaxed_in": "r²SCAN", "starting_structure": "a calculated one from the Alexandria database"}, "ground_state": {"method": "r²SCAN", "program": "dft", "energy_above_hull_meV_per_atom": 23, "magnetic_order": "none"}, "notes_on_the_results": {"notes": ["In 10²¹ V/m², Vzz comes out as +0.66 (asymmetry 0.67) at Sn. That isn't given as a value, since it changes much with the k-points.", "By Löwdin's projections in the DFT code, Pt1's d orbitals hold 9.30 electrons, and dxy + dx²−y² − (dxz + dyz)/2 − dz² is −0.06, with z along the axis of Vzz; Pt2's d orbitals hold 9.33 electrons, and dxy + dx²−y² − (dxz + dyz)/2 − dz² is −0.08, with z along the axis of Vzz. These counts move charge from anions to cations, so they compare only between sites with like neighbours, and to about 0.03 electron. A positive imbalance makes Vzz more positive, but uneven p orbitals, which aren't counted, often outweigh it.", "The gradient at Pt1 and Pt2 is what is left of large parts that cancel.", "At Mg1, Mg2 and Mg3, a coarser mesh of k-points may change the gradient by up to a quarter, or by 0.04 × 10²¹ V/m² where it is small.", "We haven't compared a gradient at Pt1 and Pt2 with measurement, so the known error doesn't cover it."]}, "run_times": {"this_property": ["r²SCAN single point with electric field gradients (12 atoms, 900 k-points): 1.9 min on 4 vCPUs (Intel Xeon).", "r²SCAN single point with electric field gradients on a coarser k-mesh as a check (12 atoms, 480 k-points): 31 s on 4 vCPUs (Intel Xeon).", "r²SCAN single point (12 atoms, 480 k-points): 14 s on 16 vCPUs (AMD EPYC).", "Together these used 13 vCPU-minutes."]}}